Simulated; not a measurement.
{"formula": "PbFePuO5", "space_group": "C2/c", "property": "magnetic ground state among collinear orders", "method": {"name": "r²SCAN+U (U = 2.5 eV on Fe)", "program": "dft", "known_error": "On oxides and halides with a U in our tests, it told rightly whether a magnet has a net moment or is an antiferromagnet in 158 of 184, missed measured ordered moments by 0.3 μB on average, and gave an order to 10 of 11 that really have none."}, "notes": ["The moments are spins alone, and a site's is that within a sphere whose radius is about 0.4 of its atom's shortest bond.", "A label such as O1 counts that element's sites, in the structure's order.", "The values with spin–orbit coupling rest on a further run, with no atom moved and the spins started along c. All the others leave it out. A small change in an actinide's spin doesn't show that the coupling matters little.", "A partly filled 5f shell has several states in r²SCAN, and a calculation can end in one that is up to 0.1 eV per atom above the lowest, with another gap and another ranking of the magnetic orders.", "The moments on plutonium are the spins alone, without the orbital moment, which opposes the spin and is usually as large or larger. The real moments on plutonium, and their order, may be quite different, or they may vanish.", "r²SCAN puts the filled 5f levels of plutonium too high and the empty ones too low, so the real gap may be much wider than r²SCAN's, as it was by 1.5 to 2 eV in our tests of three dioxides."], "caution": "Some of these results are doubtful; see the notes after them.", "values": {"magnetic_order": "antiferromagnetic", "kind_of_order_is_decided_in_this_method": true, "net_moment_μB_per_formula_unit": 0.0, "site_moments_μB": {"Fe": [3.75, -3.75], "Pu": [2.78, -2.78], "O1": [0.05, -0.05], "O2": [0.15, -0.15], "O3": [0.09, -0.09]}, "with_spin_orbit": {"sizes_of_spin_moments_μB": {"Fe": 3.75, "Pu": 2.58, "O": {"from": 0.04, "to": 0.15}}}, "without_it_on_the_same_k_points": {"sizes_of_spin_moments_μB": {"Fe": 3.75, "Pu": 2.78, "O": 0.11}}, "list_of_orders": [{"order": "the ground state's order (spins opposed in all of the Fe–Pu pairs at 3.64 Å, none at 3.75 Å and none of the Pu–Pu pairs at 3.93 Å)", "energy_meV_per_magnetic_atom": -4.9}, {"order": "parallel spins", "energy_meV_per_magnetic_atom": 0}, {"order": "spins opposed in half of the Fe–Pu pairs at 3.64 Å, none at 3.75 Å and all of the Pu–Pu pairs at 3.93 Å", "energy_meV_per_magnetic_atom": 4.0}, {"order": "Fe opposed to Pu (spins opposed in all of the Fe–Pu pairs at 3.64 Å, all at 3.75 Å and none of the Pu–Pu pairs at 3.93 Å)", "energy_meV_per_magnetic_atom": 11.0}]}, "structure": {"cell": {"a": 7.14, "b": 9.701, "c": 7.85, "beta": 114.03}, "sites": [["Pb", "4e", 0, 0.3292, 0.25], ["Fe", "4e", 0, 0.6846, 0.25], ["Pu", "4a", 0, 0, 0], ["O", "4e", 0, 0.0811, 0.25], ["O", "8f", 0.1064, 0.2044, 0.6129], ["O", "8f", 0.1919, 0.4381, 0.9141]], "relaxed_in": "r²SCAN+U (U = 2.5 eV on Fe)", "starting_structure": "a calculated one from the Alexandria database"}, "ground_state": {"method": "r²SCAN+U", "program": "dft", "energy_above_hull_meV_per_atom": 98}, "notes_on_the_results": {"notes": ["By their coarse meshes of k-points, the list's energies can be several meV off.", "Spins are opposed in all of the Fe–Pu pairs at 3.63 Å and in none at 3.75 Å. The spins form alternating (1 0 −2) layers, 1.9 Å apart. The pairs that O bridges at over 140° are Fe–O–Pu at 3.75 Å (141°), all parallel.", "This is the lowest state found from 12 collinear starts. The list's distances and energies, per Fe or Pu atom, are from rougher runs with fewer k-points, on the structure relaxed from parallel spins. With the two compared states relaxed and with the full k-points, this state lies 5.5 meV per Fe or Pu atom below parallel spins. The list leaves out further states, from +6.3 up."]}}